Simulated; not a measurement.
{"formula": "Sr3AsP", "space_group": "P2_1/c", "property": "lattice thermal conductivity", "of": {"temperature_K": 300}, "method": {"name": "the phonons' Boltzmann equation with three-phonon, four-phonon and isotope scattering, and wave-like tunnelling between branches, on forces from r²SCAN+rVV10", "program": "The DFT code, phono3py 4.13 and FourPhonon 1.3, with our own scripts for the force constants", "known_error": "In our test of r²SCAN near 300 K on 44 crystals that are bonded in three dimensions, it lay typically 13% above single crystals' measured values and 50% above polycrystals', and one in ten was off by a factor of 2."}, "notes": ["As and P are ordered here on sites with like surroundings, over which a real sample may mix them at random. The conductivity is the ordered model's. Scattering by disorder is left out, so the disordered alloy's may be several times lower, above all where it mixes unlike masses.", "The conductivity is a mean over directions, for the perfect lattice as it is at 0 K, whether or not that survives to this temperature.", "The force constants were fitted to the forces in 70 randomly displaced supercells, with Born charges found by perturbation theory with r²SCAN.", "The strongest bonds set the cubic forces' share, which says little of a loosely held atom.", "The carriers' medians are weighted by the heat that each mode carries, and that of the free path needn't be the product of the other two. These medians follow whichever modes still carry the heat, so more scattering can raise them.", "Branches are counted from the lowest at each wavevector.", "The phonons' mesh has 343 wavevectors, and a listed mode's share of the heat is that of all its equivalent wavevectors together. The modes nearest Γ also stand for the longer waves that the mesh misses, so their shares, and those of the lowest frequencies, depend on the mesh.", "Tunnelling between branches is in the conductivity, and is left out of the shares of the heat and of the medians.", "An element's sites are numbered in the order in which the structure lists them.", "Wavevectors q are in the reciprocal axes of the conventional cell."], "caution": "The crystal's structure or ground state is in some doubt; see the notes after the results.", "structure": {"cell": {"a": 8.875, "b": 8.351, "c": 8.576, "beta": 98.25}, "sites": [["Sr", "4e", 0.0609, 0.009, 0.2241], ["Sr", "4e", 0.2775, 0.1129, 0.5882], ["Sr", "4e", 0.3754, 0.6969, 0.4965], ["As", "4e", 0.4166, 0.0727, 0.2639], ["P", "4e", 0.0557, 0.7196, 0.0117]], "relaxed_in": "r²SCAN+rVV10", "starting_structure": "a calculated one from the Alexandria database"}, "values": {"conductivity_W_per_m_K": 1.5, "conductivity_by_axis_W_per_m_K": {"a": 1.7, "b": 1.3, "c": 1.6}, "isotopically_pure_conductivity_W_per_m_K": 1.5, "conductivity_in_100_nm_grains_W_per_m_K": 1.2, "conductivity_by_axis_within_one_100_nm_grain_W_per_m_K": {"a": 1.2, "b": 0.97, "c": 1.2}, "frequency_below_which_heat_is_carried_in_100_nm_grains_cm-1": {"50%": 45, "90%": 137}, "percent_of_heat_by_the_lowest_three_branches_in_100_nm_grains": 56, "lattice_thermal_diffusivity_mm2_per_s": 1.2, "isochoric_heat_capacity_MJ_per_m3_K": 1.27, "heat_carriers": {"median_free_path_nm": 26, "median_speed_km_per_s": 2.0, "median_lifetime_ps": 11, "percent_of_heat_capacity_that_carries_half_the_heat": 0.69}, "frequency_below_which_heat_is_carried_cm-1": {"50%": 33, "90%": 120}, "percent_of_heat_by_frequency_cm-1": {"0 to 20": 19, "20 to 40": 40, "40 to 60": 13, "60 to 80": 6, "80 to 100": 6, "100 to 120": 6, "120 to 140": 3, "140 to 160": 2, "160 to 180": 1, "over 180": 4}, "percent_of_heat_by_branch": {"1": 22, "2": 23, "3": 23, "4": 3, "5": 2, "6": 1, "7 to 60": 26}, "modes_that_carry_the_most_heat": [{"branch": 3, "at": "q = (1/7, 0, 0)", "equivalent_wavevectors": 2, "frequency_cm-1": 26, "speed_km_per_s": 4.7, "lifetime_ps": 33, "percent_of_heat": 3.7}, {"branch": 2, "at": "q = (0, 1/7, 1/7)", "equivalent_wavevectors": 4, "frequency_cm-1": 19, "speed_km_per_s": 2.3, "lifetime_ps": 66, "percent_of_heat": 3.4}, {"branch": 3, "at": "q = (0, 0, 1/7)", "equivalent_wavevectors": 2, "frequency_cm-1": 22, "speed_km_per_s": 3.8, "lifetime_ps": 39, "percent_of_heat": 3.0}, {"branch": 3, "at": "q = (0, 1/7, 0)", "equivalent_wavevectors": 2, "frequency_cm-1": 23, "speed_km_per_s": 3.7, "lifetime_ps": 33, "percent_of_heat": 2.6}, {"branch": 3, "at": "q = (1/7, 1/7, 0)", "equivalent_wavevectors": 4, "frequency_cm-1": 33, "speed_km_per_s": 4.0, "lifetime_ps": 16, "percent_of_heat": 2.4}, {"branch": 1, "at": "q = (0, 0, 1/7)", "equivalent_wavevectors": 2, "frequency_cm-1": 12, "speed_km_per_s": 2.1, "lifetime_ps": 84, "percent_of_heat": 2.1}, {"branch": 1, "at": "q = (1/7, 0, 0)", "equivalent_wavevectors": 2, "frequency_cm-1": 11, "speed_km_per_s": 2.0, "lifetime_ps": 91, "percent_of_heat": 1.9}, {"branch": 3, "at": "q = (1/7, 0, −1/7)", "equivalent_wavevectors": 2, "frequency_cm-1": 30, "speed_km_per_s": 4.2, "lifetime_ps": 22, "percent_of_heat": 1.9}], "heat_capacity_weighted_anharmonic_linewidth_percent_of_frequency": 2.2, "cubic_forces_at_classical_thermal_displacements_percent_of_harmonic": 18, "four_phonon_percent_of_heat_carrying_phonons_scattering": 8, "tunnelling_percent_of_conductivity": 15}, "ground_state": {"method": "r²SCAN+rVV10", "program": "dft", "energy_above_hull_meV_per_atom": 30, "magnetic_order": "none"}, "notes_on_the_results": {"notes": ["The conductivity would be 8% higher without four-phonon scattering, and unchanged in the relaxation-time approximation.", "Our own correction for the longest sound waves, which phono3py's mesh samples poorly, gives 13% of the conductivity.", "The grains' walls are taken to scatter every phonon. The conductivity in grains includes 0.23 W/(m K) of tunnelling, which was calculated again with the walls' scattering added to the modes' widths. The values by axis within one grain include tunnelling.", "Tunnelling isn't calculated again for the mean values without four-phonon scattering and with one isotope of each element, but is held at 0.23 W/(m K).", "By the fitted force constants, the lowest optical mode at Γ is 56 cm⁻¹, with 77% of its kinetic energy on Sr (60% on Sr3 and 14% on Sr2) and 23% on As; and the lowest mode of the waves that double the cell, at q = (1/2, 0, 0), is 34 cm⁻¹, moving the atoms mostly along c, with 69% of its kinetic energy on Sr (47% on Sr3 and 19% on Sr2) and 30% on As. Under 40 cm⁻¹ the fit can be off by tens of cm⁻¹, and can hide a weak instability. A mode can be low because its atoms are heavy, so these shares needn't show which atom is held most loosely.", "A separate calculation of its harmonic spectrum, by frozen waves, found no imaginary mode at its own wavevectors.", "The remaining notes are on the crystal's structure and ground state.", "At its size, the gap in r²SCAN+rVV10 is typically 20 to 40% too narrow, by our tests, and can be under half the real one."]}, "run_times": {"this_property": ["Drawing of randomly displaced supercells: 1 s on 4 vCPUs (AMD EPYC).", "r²SCAN+rVV10 single point, 74 runs: from 13 s (60 atoms, 4 k-points) to 72 s (100 atoms, 2×2×2 k-mesh) on 16 vCPUs (AMD EPYC), summing to 30 min.", "r²SCAN DFPT permittivity and Born charges with their ground state (20 atoms, 36 k-points, further k-points of its own for the field's response): 3.2 min on 16 vCPUs (AMD EPYC).", "phono3py and FourPhonon, phonon Boltzmann transport with three-phonon scattering and randomly sampled four-phonon processes, after a fit of force constants to given forces (20 atoms, 343 three-phonon q-points): 6.3 min on 16 vCPUs (AMD EPYC).", "Together these used 11 vCPU-hours."]}}